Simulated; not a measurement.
{"reaction": "TeBr2 → TeBr + Br", "what": "Loss of Br from tellurium dibromide as a radical, in the gas", "about": "Each species is calculated as one uncharged molecule in vacuum, in its lowest form found, whatever its form in a real solid, liquid or vapour. Molecules are chosen to fill series, and some have never been made.", "series": ["Loss of Br from MBr2 as a radical, in the gas", "Loss of X from TeX2 as a radical, in the gas", "Loss of Br from TeBrZ as a radical, in the gas"], "method": {"program": "The DFT code, in Gaussian basis sets, with all electrons and scalar relativity (X2C).", "structures": "Shapes, conformers and spins were searched with the learned potential OrbMol-v2. The lowest few of each spin were then relaxed in PBE0-D3(BJ), which also gave the harmonic vibrations. That used x2c-TZVPPall on C and H, and the energies' basis on other atoms.", "energies": "Single points on those structures, each with a search for lower electronic states, in x2c-TZVPPall (quadruple zeta from K on) with added diffuse functions, and with no counterpoise correction. Open shells are unrestricted, and so is a singlet where that lowers it. Each species has the spin that is lowest in ωB97M-V, which is the main method. ωB97M(2) is a double hybrid.", "CCSD(T)": "On restricted Hartree–Fock orbitals, in x2c-TZVPPall, plus MP2's change on going to x2c-QZVPPall with added diffuse functions. Hf to Hg instead have cc-pwCVTZ-PP and cc-pwCVQZ-PP, with core potentials. The valence is correlated, with any shells just under it, and the rest is frozen. It isn't extrapolated to a complete basis.", "thermal_terms": "An ideal gas at 1 bar, of rigid rotors with PBE0-D3(BJ)'s unscaled harmonic vibrations. The entropy of modes under about 100 cm⁻¹ is damped by Grimme's formula. Only one conformer counts, so entropies and free energies of floppy molecules are rough. All the methods share these terms, and the spin–orbit shift.", "charges_and_bond_orders": "Intrinsic charges and spin populations come from the DFT code's own form of intrinsic atomic orbitals, and bond orders are Wiberg–Mayer indices in similar orbitals.", "spin_orbit_coupling": "Its shift is that of self-consistent two-component PBE0, in a triple-zeta basis with spin–orbit core potentials on heavy atoms. A light degenerate radical has its first-order lowering instead, and a free F, Cl or Br atom has its hydride's shift plus that lowering (an atom's from the DFT code's built-in PBE atom)."}, "check_against_measurements": "On 36 measured main-group bond enthalpies (nearly all to H, halogens or alkyls, and none of them to Ga or In), ωB97M-V is off by a mean of 10 kJ/mol (3.1%), and passes the marks that were set beforehand. Its changes between like molecules are 18% off, and 40 of the 40 clear ones have the right sign. The other methods' mean errors are PBE0-D3(BJ) 4.7% on 39, r²SCAN-D4 5.4% on 39, ωB97M(2) 3.3%, CCSD(T) 3.3% on 38. Cases that the two ωB97M functionals were probably fitted to don't count for those.", "check_of_the_search": "Of 139 random reactions that were searched again, with 2.5 times the effort and other random starts, 0 of 263 species and 2 of 32 saddles came out over 4 kJ/mol lower. The largest fall in a barrier was 41 kJ/mol (13%). The reaction enthalpies moved by a mean of 0.1 kJ/mol (0.04%). That leaves out 1 whose repeat hadn't ended.", "doubts": ["TeBr has a degenerate ground state, whose spin–orbit lowering (about 23 kJ/mol to first order) is treated only roughly, and may be missed in part or wholly. Every method shares that error."], "products_less_reactants": {"enthalpy_at_298_K_kJ_per_mol": {"ωB97M-V": 187.7, "PBE0-D3(BJ)": 204.4, "r²SCAN-D4": 203.7, "ωB97M(2)": 199.8, "CCSD(T)": 195.4}, "agreement": "The 5 values agree on its sign. They span 17 kJ/mol, or 9% of ωB97M-V's.", "its_parts_kJ_per_mol": {"ωB97M-V electronic energy": 227.1, "spin–orbit shift": -39.1, "PBE0-D3(BJ) zero-point energy": -2.0, "heating to 298 K": 1.7}, "PBE0-D3(BJ)_entropy_at_298_K_J_per_mol_K": 114, "ωB97M-V_Gibbs_energy_at_1_bar_kJ_per_mol": {"298 K": 154, "500 K": 130, "700 K": 106}, "D3(BJ)_dispersion's_part_of_PBE0's_value_kJ_per_mol": 6.3}, "the_broken_bond_in_PBE0-D3(BJ)": {"ligand": "Br", "distances_Å": {"Te–Br": 2.474}, "bond_order": 0.95, "relaxed_force_constant_N_per_m": 201, "ligand's_intrinsic_charge_e": -0.22, "ligand's_Bader_charge_e": -0.34, "electronic_energy_to_part_the_unrelaxed_fragments_kJ_per_mol": 244, "their_relaxation_afterwards_kJ_per_mol": {"the rest": 0, "the ligand": 0}}, "ceilings_on_the_rate": {"method": "A rough ceiling, as no path was searched: the equilibrium constant, times the rate at which the two products would rejoin if every collision of hard spheres 5 Å across did so, and at most kT/h. A barrier to rejoining, a change of spin or the need to line up makes the real rate lower, perhaps by powers of ten. It's the forward rate alone, in the high-pressure limit, so a small molecule at a reactor's pressure can be far slower, and a surface far faster. The rates aren't checked against measurements, and an error of 10 kJ/mol changes one 8-fold at 300 °C. The methods share their entropies, whose error can be tenfold too, and isn't in the spread.", "200 °C": {"log10_of_the_rate_per_s": {"ωB97M-V": -5.0, "PBE0-D3(BJ)": -6.8, "r²SCAN-D4": -6.8, "ωB97M(2)": -6.3, "CCSD(T)": -5.8}, "spread_across_methods_in_powers_of_ten": 1.9, "in_ωB97M-V": {"set_by": "the products' parting", "ΔH_kJ_per_mol": 188, "log10_of_the_prefactor_of_exp(−ΔH/RT)_per_s": 15.7}}, "300 °C": {"log10_of_the_rate_per_s": {"ωB97M-V": -1.4, "PBE0-D3(BJ)": -2.9, "r²SCAN-D4": -2.9, "ωB97M(2)": -2.5, "CCSD(T)": -2.1}, "spread_across_methods_in_powers_of_ten": 1.5, "in_ωB97M-V": {"set_by": "the products' parting", "ΔH_kJ_per_mol": 188, "log10_of_the_prefactor_of_exp(−ΔH/RT)_per_s": 15.7}}, "400 °C": {"log10_of_the_rate_per_s": {"ωB97M-V": 1.1, "PBE0-D3(BJ)": -0.2, "r²SCAN-D4": -0.1, "ωB97M(2)": 0.2, "CCSD(T)": 0.5}, "spread_across_methods_in_powers_of_ten": 1.3, "in_ωB97M-V": {"set_by": "the products' parting", "ΔH_kJ_per_mol": 188, "log10_of_the_prefactor_of_exp(−ΔH/RT)_per_s": 15.7}}}, "species": [{"species": "TeBr2", "name": "tellurium dibromide", "formula": "Br2Te", "spin": "singlet", "starts_relaxed": {"by the learned potential": 8, "by DFT, until clearly higher": 3}, "in_PBE0-D3(BJ)": {"bonds_to_the_centre": [{"ligand": "Br", "count": 2, "distances_Å": {"Te–Br": 2.474}, "bond_order": 0.95, "relaxed_force_constant_N_per_m": 201, "ligand's_intrinsic_charge_e": -0.22}], "angles_degrees": {"Br–Te–Br": [100]}, "centre's_charge_e": {"intrinsic": 0.43, "Bader": 0.67}, "dipole_moment_D": 1.34, "highest_filled_level_eV": -6.53, "orbital_gap_eV": 3.63, "zero_point_energy_kJ_per_mol": 3.7, "entropy_at_298_K_J_per_mol_K": 325, "strongest_harmonic_infrared_bands_[cm⁻¹,km/mol]": [[263, 32]], "atoms_Å": "Te 0.000 0.000 0.000; Br -0.726 -0.404 2.330; Br 2.048 -1.386 -0.062"}}, {"species": "TeBr", "name": "tellurium monobromide", "formula": "BrTe", "spin": "doublet", "⟨S²⟩_in_ωB97M-V": 0.754, "starts_relaxed": {"by the learned potential": 8, "by DFT, until clearly higher": 1}, "in_PBE0-D3(BJ)": {"bonds_to_the_centre": [{"ligand": "Br", "count": 1, "distances_Å": {"Te–Br": 2.456}, "bond_order": 1.11, "relaxed_force_constant_N_per_m": 221, "ligand's_intrinsic_charge_e": -0.18}], "centre's_charge_e": {"intrinsic": 0.18, "Bader": 0.32}, "centre's_intrinsic_spin_population": 0.91, "dipole_moment_D": 0.95, "highest_filled_level_eV": -6.35, "orbital_gap_eV": 2.04, "zero_point_energy_kJ_per_mol": 1.7, "entropy_at_298_K_J_per_mol_K": 264, "strongest_harmonic_infrared_bands_[cm⁻¹,km/mol]": [[276, 11]], "atoms_Å": "Te 0.000 0.000 0.000; Br -0.075 -2.280 0.910"}}, {"species": "Br", "name": "bromine atom", "formula": "Br", "smiles": "[Br]", "spin": "doublet", "⟨S²⟩_in_ωB97M-V": 0.752}], "run_times": ["search over shapes, conformers and spins, with the learned potential OrbMol-v2, 2 runs (2 to 3 atoms): 12 to 17 s each on 4 vCPUs (AMD EPYC).", "PBE0-D3(BJ) relaxations and vibrations, in the DFT code, 3 runs (1 to 3 atoms): 7 to 212 s each on 4 vCPUs (AMD EPYC, Intel Xeon).", "single points in four functionals, with PBE0's charges and bond orders, in the DFT code, 3 runs (1 to 3 atoms): 12 to 107 s each on 4 vCPUs (AMD EPYC, Intel Xeon).", "PBE0 single points without and with spin–orbit coupling, in the DFT code, 3 runs (2 to 3 atoms): 3 to 23 s each on 4 vCPUs (AMD EPYC).", "CCSD(T) in a triple-zeta basis, and MP2 in a quadruple-zeta one, in the DFT code (3 atoms): 15 s on 8 vCPUs (AMD EPYC).", "CCSD(T) in a triple-zeta basis, and MP2 in a quadruple-zeta one, in the DFT code, 2 runs (1 to 2 atoms): 4 to 19 s each on 4 vCPUs (AMD EPYC).", "PBE0-D3(BJ) single points of the two unrelaxed fragments, in the DFT code (2 atoms): 13 s on 4 vCPUs (AMD EPYC)."]}